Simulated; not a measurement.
{"formula": "BaCa2MgIn4", "space_group": "R-3m", "property": "Bader charges", "method": {"name": "r²SCAN, with Bader's analysis of the density", "program": "our DFT code", "known_error": "In our tests on over 100 crystals, our DFT code's and VASP's mean charges of an element differed by 0.01 e in the median, and by about 0.3 e at most, in perchlorates, where our DFT code's match a calculation with all the electrons."}, "notes": ["A Bader charge is not an oxidation state: in a salt it's usually smaller, and in an alloy it also counts how the atoms share the space.", "Our own script averages the atoms' charges, and gives any maximum of the density on a bond between two like atoms of a non-metal or metalloid to those atoms.", "Electrons between the atoms, as in an electride, count as an atom's unless the density has a maximum there."], "structure": {"cell": {"a": 5.269, "c": 31.369}, "sites": [["Ba", "3a", 0, 0, 0], ["Ca", "6c", 0, 0, 0.2258], ["Mg", "3b", 0, 0, 0.5], ["In", "6c", 0, 0, 0.1201], ["In", "6c", 0, 0, 0.4027]], "relaxed_in": "r²SCAN", "starting_structure": "a calculated one from the Alexandria database"}, "values": {"mean_charges_e": {"Ba": 1.25, "Ca": 1.28, "Mg": 1.31, "In": -1.28}, "mean_basin_volumes_Å3": {"Ba": 33.3, "Ca": 15.8, "Mg": 10.1, "In": 44.1}}, "ground_state": {"method": "r²SCAN", "program": "our DFT code", "energy_above_hull_meV_per_atom": 103, "magnetic_order": "none"}, "run_times": {"this_property": ["Our DFT code, r²SCAN single point with Bader charges (8 atoms, 432 k-points): 14 s on 4 vCPUs (AMD EPYC)."]}}